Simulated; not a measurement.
{"formula": "Ca3YRhO6", "space_group": "R-3c", "property": "large polarons", "method": {"name": "r²SCAN, by Fröhlich's model and Feynman's solution of it, from the band masses, the Born charges and the vibrations at Γ", "program": "dft", "known_error": "In our tests on six simple semiconductors and halides, the electrons' coupling lay within 20% of the value that follows from measurements in five (listed by Devreese, arXiv:cond-mat/0004497) and was half of it in CuCl (whose measured phonon we took from memory), and holes, edges of d or f bands and compounds of Pb, Bi or Po weren't tested."}, "notes": ["Masses are in electron masses, at the polar phonons' energy from each band edge, and α is the Fröhlich coupling. The model leaves out short-range forces, which can trap a carrier whatever its α.", "Here k is in the reciprocal vectors of the cell that is given.", "The remaining notes are on the crystal's structure and ground state.", "In our tests on compounds of Rh, Ir, Pd, Pt or Au with oxygen or a halogen, the gap in r²SCAN was typically 30 to 50% narrower than HSE06's, which may itself be too wide."], "values": {"electron_frohlich_coupling": null, "electron_polaron_binding_meV": null, "electron_polaron_mass_m_e": null, "hole_frohlich_coupling": 4.69, "hole_polaron_binding_meV": 290, "hole_polaron_mass_m_e": 15, "mean_longitudinal_polar_phonon_meV": 58}, "structure": {"cell": {"a": 9.339, "c": 11.086}, "sites": [["Ca", "18e", 0.3682, 0, 0.25], ["Y", "6a", 0, 0, 0.25], ["Rh", "6b", 0, 0, 0], ["O", "36f", 0.0281, 0.1894, 0.3892]], "relaxed_in": "r²SCAN", "starting_structure": "a guess, made by putting other elements into a known structure and scaling its cell"}, "ground_state": {"method": "r²SCAN", "program": "dft", "energy_above_hull_meV_per_atom": 37, "magnetic_order": "none"}, "notes_on_the_results": {"notes": ["ε∞ is 4.55 and ε₀ is 16.3, and 1/ε∞ − 1/ε₀, as a mean over directions, is 0.159. The longitudinal polar modes that screen most lie between 36 and 79 meV.", "Electrons, at a point near k = (0.33, 0, 0.58): the conductivity mass is 5.1, and α uses ⟨√m⟩² = 5.9. Summed over the polar modes, α is 6.05, and with a mean phonon of 57 meV the length √(ħ/2mω) is 3.4 Å. The polaron is bound by 389 meV, and its mass is 57. With the band's anisotropy, the coupling adds to the polaron's mass, to first order, as α = 7.49 would in a round band. By direction and band, the masses run from about 2.6 to 19 or more, so one mass stands for them only roughly. The polaron's binding and mass are unsure, since so strongly coupled a carrier may well trap itself and hop, which a large polaron's model doesn't describe. None of these numbers for the electrons counts as a value, since in some directions their band turns back short of the energy at which its mass is fitted, so that the fitted masses jump from one direction to the next.", "Holes, at the zone-boundary point k = (0.5, 0.5, 0): the conductivity mass is 4.1, and α uses ⟨√m⟩² = 3.6. Summed over the polar modes, α is 4.69, and with a mean phonon of 58 meV the length √(ħ/2mω) is 4.3 Å. The polaron is bound by 290 meV, and its mass is 15. By direction and band, the masses run from about 2.4 to 7.1 or more, so one mass stands for them only roughly. So heavy a carrier, with so short a length, may really be a small polaron, which this model doesn't describe. The band is no ellipsoid, and by a rough estimate its warping could change the polaron's mass by a tenth to a fifth. Another valley at Γ, 0.14 eV further from the gap, is left out.", "Each band within 0.12 eV of an edge is calculated out to 0.4 Å⁻¹ from it, and interpolated smoothly between the calculated directions. The conductivity mass is from the carriers' mean squared speed in those bands, by Boltzmann's weights. Their kT is set to two fifths of the phonons' energy, so that a parabolic band's current would be carried at that energy.", "For the coupling and the range of masses, a band is taken as a parabola in each direction, which understates α and the polaron's mass where it flattens further out. Where it doesn't reach the phonons' energy, the parabola is fitted where it comes nearest to that, and is rough. In the coupling, a split-off band counts by its Boltzmann factor at 300 K, or is left out if it's over 0.04 eV away and flat in some direction. A polaron's mass is the conductivity mass times the factor that Feynman's whole solution gives for the ellipsoid that best fits its band."]}, "run_times": {"this_property": ["r²SCAN DFPT Γ-point phonons, permittivity and Born charges with their ground state (22 atoms, 54 k-points, further k-points of its own for the field's response): 73 s on 16 vCPUs (Intel Xeon).", "r²SCAN single point with band energies, 2 runs (22 atoms, 32 k-points): 26 s (bands at 197 k-points) and 26 s (bands at 105 k-points) on 16 vCPUs (Intel Xeon).", "r²SCAN single point with band energies, 4 runs (22 atoms, 32 k-points): from 10 s to 24 s (both of those: bands at 3 k-points) on 4 vCPUs (Intel Xeon), summing to 75 s.", "Together these used 38 vCPU-minutes."]}}